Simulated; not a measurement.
{"step": "CH2NH2* → CH2NH* + H*", "face": "CsCl-type RuSi(110)", "about": "Part of a network of reactions for the thermal atomic layer deposition of RuSi on itself. The slab was cut from the crystal at rev-vdW-DF2's lattice (a = 2.931 Å), and is 6.3 Å thick, with its lowest 50% of atoms held and Ru and Si outermost. In rev-vdW-DF2 it had the lowest surface energy of 8 endings of 5 low-index faces that aren't polar, each in its smallest cell, at chemical potentials midway between those of the film's equilibria with its two neighbouring solids. In rev-vdW-DF2's tests of this slab with Cl, CO and an adatom, a finer k-mesh than the energies' moved an energy of adsorption by up to 0.03 eV (1.5%), a wider cell (where the site was the same) by 0.02 eV (1.1%), and more held layers by 0.04 eV (2.2%), where the percentages are of those energies' mean size. The film is taken to be this form of the crystal, though it may grow in another, or be amorphous.", "method": "Plane-wave PAW DFT in our DFT code. rev-vdW-DF2 made the structures and vibrations, from starts that learned potentials proposed, and r²SCAN+rVV10, optB88-vdW and RPBE are single points on those structures. optB88-vdW is close kin to rev-vdW-DF2, so their agreement shows little, and RPBE has no dispersion, so it binds large fragments too weakly. A star marks what is adsorbed. Each fragment is alone in its cell on a clean face, where a film that grows is crowded and rough. Energies are electronic, with no zero-point energy unless they say so. The slab is Ru32Si32, with its lowest 32 atoms held, in a cell of 0.97 nm² by 22.5 Å, with a dipole correction. Its k-mesh is 2×2 shifted for structures and 3×3 for energies, which are extrapolated from a Gaussian smearing of 0.2 eV. Each energy had a search for lower electronic states. rev-vdW-DF2's also tested for a magnet, and the other methods have spin only where it found one. Wavenumbers are with the slab held still, so by the reduced mass the stretch of a bond to one of its atoms is too low, by up to about half where that atom is much the lighter. Reactants and products are each at their lowest found, and apart, from runs that aren't among those timed here. Atoms count as bonded within 1.22 times the sum of their covalent radii plus 0.1 Å, and hollows of different stacking aren't told apart.", "search": "The learned potential PET-MAD began 18 scans and 40 guesses with the bonds half made, and refined the lowest, which it also tried at 24 other places. Another learned potential climbed from 32 copies of the lowest tops. DFT tried 4 of the lowest paths, and a lower one may exist. Moves between sites and conformers are taken to be faster than the step. One calculator jumped between all these structures, which is the likely cause of any warning on its trajectory's energy.", "known_errors": ["Against 15 barriers of small molecules on Ru, Rh, Ir and NiAl, derived from measurements (three are those of functionals that match molecular beams, one of them RPBE), the mean absolute error was 0.41 eV (46% of the mean size) in rev-vdW-DF2, 0.50 (55%) in r²SCAN+rVV10, 0.35 (39%) in optB88-vdW and 0.16 (18%) in RPBE. On average rev-vdW-DF2 put the 7 from the gas 0.56 eV (77%) too low, the 5 splittings on the surface 0.29 eV (31%) too low and the 3 recombinations 0.28 eV (22%) too high. In rev-vdW-DF2, 29 differences between them of over 0.2 eV (0.87 on average) were 58% off, and 86% had the right sign. So rev-vdW-DF2 missed our pass mark (0.2 eV and 25%, with differences under 50% off and 85% right in sign). RPBE met it. Trends between faces are barely tested. No measured case had a halogen, a precursor or a large ligand, or was on Mo or a silicide.", "A random 162 steps were searched again on PET-MAD alone, about three times as hard and from another seed. In rev-vdW-DF2 its top was over 0.1 eV lower (about 14% of a typical barrier) in 24, and that much higher in 11. Only 10 of the lower ones were converged saddles that lead to the products, and those were at most 0.5 eV lower.", "As a test of the program alone, VASP made r²SCAN+rVV10 single points on the same structures for 1099 steps of smaller fragments without spin. Its barriers differed from our DFT code's by a mean 0.004 eV (0.6% of their mean size), and by at most 0.03."], "outcome": "The top is a saddle that was converged on DFT's forces, with a negative curvature along its mode. DFT relaxations from its two sides gave the structures before and after it. Those could stop at 0.05 eV/Å, so either may be a shelf and no true minimum.", "top_above_the_reactants_eV": {"rev-vdW-DF2": 1.31, "r²SCAN+rVV10": 1.42, "optB88-vdW": 1.26, "RPBE": 1.33, "range": "0.16 eV, 12% of their mean size (0.16 eV without RPBE)"}, "reaction_energy_eV": {"rev-vdW-DF2": 0.29, "r²SCAN+rVV10": 0.27, "optB88-vdW": 0.3, "RPBE": 0.46, "range": "0.19 eV, 58% of their mean size (0.03 eV without RPBE)", "signs": "agree"}, "rates": {"about": "By transition-state theory, at kT/h over the highest in free energy of the top and the two sides, with no tunnelling, diffusion or count of equivalent paths. Where two fragments meet, a constant is per site, and is to be multiplied by both coverages. The adsorbate's atoms vibrate harmonically on a rigid slab, with imaginary modes and those under 50 cm⁻¹ raised to that, which understates the entropy of what is loosely bound.", "°C": [200, 300, 400], "forward": {"rev-vdW-DF2_zero_point_change_to_the_top_eV": -0.25, "rev-vdW-DF2_prefactor_over_the_top_at_300_°C_per_s": "4.6e+12", "log10_rate_constant_per_s": {"rev-vdW-DF2": [1.3, 3.4, 4.8], "r²SCAN+rVV10": [0.1, 2.3, 3.9], "optB88-vdW": [1.8, 3.7, 5.1], "RPBE": [1.0, 3.1, 4.6], "range": [1.7, 1.4, 1.2], "range_without_RPBE": [1.7, 1.4, 1.2]}}, "backward": {"rev-vdW-DF2_zero_point_change_to_the_top_eV": -0.08, "rev-vdW-DF2_prefactor_over_the_top_at_300_°C_per_s": "9.8e+12", "log10_rate_constant_per_s": {"rev-vdW-DF2": [3.0, 4.8, 6.0], "r²SCAN+rVV10": [1.5, 3.5, 5.0], "optB88-vdW": [3.5, 5.2, 6.4], "RPBE": [4.5, 6.0, 7.1], "range": [3.0, 2.5, 2.1], "range_without_RPBE": [2.0, 1.7, 1.4]}}}, "in_rev-vdW-DF2": {"apart": {"CH2NH2*": "C to 1 Ru; N to 1 Ru", "CH2NH*": "C to 1 Ru; N to 1 Ru and 1 Si", "H*": "H to 1 Ru"}, "along_the_path": {"before": {"eV_against_the_top_on_the_structures_mesh": -1.08, "parting_N4–H6_Å": 1.03, "bonded": "C to 1 Ru; N to 1 Si"}, "top": {"eV_against_the_top_on_the_structures_mesh": 0.0, "parting_N4–H6_Å": 1.56, "bonded": "C to 1 Ru; N to 1 Si; H to 1 Ru"}, "after": {"eV_against_the_top_on_the_structures_mesh": -1.15, "parting_N4–H6_Å": 3.41, "bonded": "C to 1 Ru; N to 1 Ru and 1 Si; H to 1 Ru"}}, "at_the_top": {"bonds_to_the_slab_Å": {"C1–Ru(s)": [2.2], "N4–Si(s)": [1.82], "H6–Ru(s)": [1.82]}, "own_bonds_Å": {"C1–H2": 1.1, "C1–H3": 1.1, "C1–N4": 1.45, "N4–H5": 1.02}, "bader_charge_e": -0.73, "bader_charges_e": {"C1": 0.13, "H2": 0.01, "H3": 0.03, "N4": -1.32, "H5": 0.38, "H6": 0.04}, "work_function_eV": {"clean": 5.14, "with_it": 4.55}, "d_band_centre_of_the_bonded_atoms_when_clean_eV": -1.33, "largest_move_of_a_slab_atom_Å": 0.45, "wavenumbers_cm-1": "975i 165 228 276 416 509 521 611 756 972 1011 1029 1117 1209 1409 2926 2985 3362", "structure_Å": "C1 0.00 0.00 2.06; H2 -0.57 -0.74 2.64; H3 1.04 0.04 2.43; N4 -0.63 1.31 2.07; H5 -0.82 1.79 2.96; H6 -2.02 1.23 1.37; Ru(s) 0.41 -0.51 -0.04; Si(s) -0.30 1.99 0.42; Ru(s) -2.89 1.79 -0.13"}}, "run_times": ["a search for a fragment's poses with the learned potential PET-MAD (70 atoms): 102 s on 16 vCPUs (AMD EPYC).", "a search for a step's saddles with the learned potential PET-MAD (70 atoms): 259 s on 16 vCPUs (AMD EPYC).", "rev-vdW-DF2 search for a saddle and its ends in our DFT code, with the learned potential PET-MAD choosing the steps, 2 runs (70 atoms): 849 to 1,065 s each on 16 vCPUs (Intel Xeon).", "rev-vdW-DF2 relaxation of a slab in our DFT code (64 atoms): 22 s on 16 vCPUs (AMD EPYC).", "rev-vdW-DF2 single point on a slab in our DFT code, with a search for lower electronic states, 3 runs (64 to 70 atoms): 13 to 230 s each on 16 vCPUs (AMD EPYC, Intel Xeon).", "r²SCAN+rVV10 single point on a slab in our DFT code, with a search for lower electronic states, 2 runs (64 to 70 atoms): 57 to 142 s each on 16 vCPUs (AMD EPYC, Intel Xeon).", "optB88-vdW single point on a slab in our DFT code, with a search for lower electronic states, 2 runs (64 to 70 atoms): 25 to 28 s each on 16 vCPUs (AMD EPYC).", "RPBE single point on a slab in our DFT code, with a search for lower electronic states, 2 runs (64 to 70 atoms): 15 to 33 s each on 16 vCPUs (AMD EPYC, Intel Xeon).", "searches for saddles and their ends with a learned potential, and not DFT (70 atoms): 23 s on one shared H100.", "rev-vdW-DF2 force constants of an adsorbate by finite differences in our DFT code (70 atoms): 1,306 s on 16 vCPUs (Intel Xeon)."]}